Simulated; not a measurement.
{"formula": "Sc5MgPd4", "space_group": "P4/mmm", "property": "electric field gradients and quadrupole couplings", "method": {"name": "r²SCAN", "program": "our DFT code", "known_error": "In our tests on 74 crystals, 83 quadrupole couplings of various elements lay typically 10% from the measured ones, and within 25% four times in five, though small ones can be far off."}, "notes": ["The gradients are for atoms at rest. Vzz is the tensor's principal value of largest size. A coupling is the size of eQVzz/h, for the isotope's tabulated quadrupole moment Q (Stone, IAEA, INDC(NDS)-0833, 2021). A site's number counts its element's sites in the structure's order."], "caution": "Some of these results are doubtful; see the notes after them.", "values": {"sites": {"Sc1": {"Vzz_1e21_V_per_m2": -0.25, "asymmetry": 0.0, "Vzz_axis": "along c", "isotope": "45Sc", "quadrupole_coupling_size_MHz": 1.31, "highest_NQR_line_MHz": 0.281}, "Sc2": {"Vzz_1e21_V_per_m2": -0.07, "asymmetry": 0.0, "Vzz_axis": "along c", "isotope": "45Sc", "quadrupole_coupling_size_MHz": 0.397, "highest_NQR_line_MHz": 0.085}, "Sc3": {"Vzz_1e21_V_per_m2": 0.82, "asymmetry": 0.0, "Vzz_axis": "along c", "isotope": "45Sc", "quadrupole_coupling_size_MHz": 4.38, "highest_NQR_line_MHz": 0.939}, "Mg": {"Vzz_1e21_V_per_m2": -0.17, "asymmetry": 0.0, "isotope": "25Mg", "quadrupole_coupling_size_MHz": 0.83, "highest_NQR_line_MHz": 0.249}, "Pd1": {"Vzz_1e21_V_per_m2": 0.28, "asymmetry": 0.0, "isotope": "105Pd", "quadrupole_coupling_size_MHz": 4.54, "highest_NQR_line_MHz": 1.36}, "Pd2": {"Vzz_1e21_V_per_m2": -1.06, "asymmetry": 0.0, "isotope": "105Pd", "quadrupole_coupling_size_MHz": 16.9, "highest_NQR_line_MHz": 5.08}}}, "structure": {"cell": {"a": 3.309, "c": 17.397}, "sites": [["Sc", "1a", 0, 0, 0], ["Sc", "2g", 0, 0, 0.1886], ["Sc", "2g", 0, 0, 0.3747], ["Mg", "1d", 0.5, 0.5, 0.5], ["Pd", "2h", 0.5, 0.5, 0.0952], ["Pd", "2h", 0.5, 0.5, 0.286]], "relaxed_in": "r²SCAN", "starting_structure": "a calculated one from the Alexandria database"}, "ground_state": {"method": "r²SCAN", "program": "our DFT code", "energy_above_hull_meV_per_atom": 19, "magnetic_order": "none"}, "notes_on_the_results": {"notes": ["At Sc1, a coarser mesh of k-points changes the gradient by 19%.", "At Sc2, a coarser mesh of k-points changes the gradient by 12%.", "The gradient at Pd1 and Pd2 is what is left of large parts that cancel. In our repeats of gradients over 0.3 × 10²¹ V/m² that passed our other checks, our DFT code's and VASP's sizes differed by over a quarter at 3 of 36 sites of Pd and 12 of 55 of Pt.", "At Mg, Pd1 and Pd2, a coarser mesh of k-points may change the gradient by up to a quarter, or by 0.04 × 10²¹ V/m² where it is small."]}, "run_times": {"this_property": ["Our DFT code, r²SCAN single point with electric field gradients (10 atoms, 2,028 k-points): 18 s on 16 vCPUs (AMD EPYC).", "Our DFT code, r²SCAN single point with electric field gradients (10 atoms, 968 k-points): 36 s on 4 vCPUs (AMD EPYC).", "Together these used 7.2 vCPU-minutes."]}}